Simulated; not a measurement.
{"material": "amorphous SiO₂/largely crystalline HfO₂ with an oxide layer of 50% Ce and 50% Sr", "family": "dipole layers between amorphous silica and largely crystalline hafnia", "design": {"dopant": "Sr", "codopant": "Ce", "share": 50}, "added_cations_1e14_per_cm2": {"Ce": 3.63, "Sr": 3.63}, "method": "Learned potentials made this structure. NEP89 quenched the two films, and PET-MAD relaxed them, and then, with every mass set to 25 u, melted the middle of the stack at 5000 K, held it at 3200 K for 4.5 ps, cooled it to 1400 K in 9 ps and then to 100 K, and relaxed it. r²SCAN at 500 eV (PAW, Γ point, dipole correction) then relaxed it for up to 12 steps, towards 0.12 eV/Å. Atoms tagged 0 stayed where the potentials put them, and those tagged 2 moved as one body. The undoped stacks' and crystalline oxides' values were calculated beforehand in the DFT code, with the same PAW files. A threshold shift is the vacuum step of a blank, which is the same stack with a layer of HfO₂, less this stack's.", "check_against_measurements": "This method missed its check: for six elements, differences between mean shifts were 0.32 V off, where 0.25 was allowed and predicting no change gives 0.44. That supports a large change's direction, and not its size. The other quantities are unchecked. No measured shift was compared for Ce. Measured with Sr alone, in other stacks: the most negative of five caps of unknown dose (Kirsch et al., Applied Physics Letters, 2008), whose shifts were 0.25 to 0.6 V in size (Sivasubramani et al., VLSI Symposium 2007).", "limits": "There is no silicon channel, gate metal or fixed charge, and the layer was put at the interface by hand. The potentials have no explicit long-range electrostatics. PET-MAD's energies favour large dipoles more than r²SCAN's do, so it probably exaggerates differences between layers. The slab's free faces can set its gap. The melt's height is fixed by an assumed volume for each oxide, which the added thickness mostly repeats.", "note": "This is one small glass. Its step scatters from glass to glass by 0.6 to 1.2 V, depending on the layer, so only the mean of many is a prediction. A state's shares are as the DFT code divides it among the atoms, and another division would give other shares.", "zero_of_the_shifts": "The blank only adds HfO₂ to HfO₂, which should shift nothing, yet its vacuum step lies 0.26 ± 0.05 V from that of the stack with no layer, for an unknown cause. So the zero of these shifts is unsure by about that much, and those from the blank were mostly more negative than the measured ones.", "threshold_shift_of_all_cells_V": {"mean": -0.709, "standard_error": 0.071, "cells": 123, "mean_from_the_stack_with_no_layer": -0.44}, "r2SCAN": {"vacuum_step_hafnia_less_silica_eV": -0.799, "slab_gap_eV": 1.38, "highest_filled_state_shares": {"O": 0.95, "Si": 0.0, "Hf": 0.05, "Sr": 0.0, "Ce": 0.0}, "lowest_empty_state_shares": {"O": 0.03, "Si": 0.0, "Hf": 0.0, "Sr": 0.0, "Ce": 0.97}, "threshold_shift_V": -0.583, "largest_force_left_eV_per_angstrom": 0.079, "dopants": {"Ce": {"effective_coordination_number": 4.9, "oxygen_bond_angstrom": 2.222, "share_of_its_oxygens_on_Si": 0.5, "share_of_its_oxygens_on_Hf": 0.31}, "Sr": {"effective_coordination_number": 5.57, "oxygen_bond_angstrom": 2.553, "share_of_its_oxygens_on_Si": 0.36, "share_of_its_oxygens_on_Hf": 0.59}}, "Si_O_Si_bridges": 41, "oxygens_on_one_Si": 14, "O_O_bonds": 0}, "structure_from_the_learned_potentials": {"cell_angstrom": [10.5, 10.5, 29.0], "elements": "O O O O O O O O Si O Si O O O Si O Si O O Si O Si O O Si Si Si O O O Si O O O Si O Si O O O Si O O O O O O O O Si Si Si Si O Si O O O O Si O O Si O Si O Si O O O Si Si Hf O O Hf Hf O O O O Hf O O O O O Hf O Hf O O O O Hf O O Hf O Hf O Hf O O O O O O Hf O O O O Hf Hf Hf O Hf O O Hf O O O Hf O Hf O O O Hf Hf O O Hf O Hf O O O Hf O Hf O O Sr O O Ce O Sr O Ce Sr O Sr O Ce Ce O O O O O", "tags": "00101010110110110010100000011110010101010110100010100010111100111010101121212222121221211112112121121212221122221211212211212212212211211112121111111111111111111111", "positions_angstrom": [[5.346, 7.885, 5.429], [6.791, 5.822, 5.83], [2.072, 8.345, 11.44], [0.037, 2.566, 6.645], [4.96, 5.303, 10.98], [3.437, 4.273, 8.064], [7.214, 5.45, 12.451], [1.665, 0.792, 5.677], [3.684, 8.357, 11.28], [4.32, 7.313, 12.385], [1.586, 2.216, 6.439], [7.267, 5.15, 9.765], [0.043, 6.855, 11.756], [2.336, 8.826, 7.176], [7.193, 10.312, 9.329], [1.707, 3.376, 9.851], [7.77, 0.373, 6.278], [4.191, 5.452, 5.806], [6.17, 0.842, 10.044], [1.474, 7.513, 7.652], [1.718, 7.695, 14.656], [8.383, 5.905, 6.099], [7.542, 0.557, 7.874], [5.347, 9.317, 7.626], [9.937, 8.491, 5.889], [5.214, 8.133, 8.74], [2.143, 9.734, 5.814], [0.518, 5.105, 15.233], [4.345, 9.792, 11.42], [4.012, 7.927, 9.757], [9.364, 0.748, 11.223], [5.153, 6.782, 7.825], [8.458, 3.424, 7.965], [5.131, 9.794, 13.898], [2.932, 2.97, 8.879], [4.897, 1.572, 12.327], [5.375, 6.476, 6.228], [3.979, 4.769, 13.444], [8.534, 5.994, 7.724], [10.378, 10.377, 12.162], [9.028, 3.075, 6.467], [3.128, 1.193, 15.397], [9.873, 4.589, 9.698], [8.937, 9.77, 5.979], [0.176, 3.842, 12.01], [9.098, 7.178, 5.353], [3.725, 9.862, 5.374], [1.899, 6.135, 6.872], [8.556, 10.257, 10.204], [8.52, 4.809, 8.835], [3.883, 5.682, 12.146], [2.922, 4.879, 6.633], [5.168, 9.394, 5.997], [10.449, 7.977, 7.344], [1.903, 0.917, 14.363], [0.84, 8.941, 5.11], [6.569, 8.751, 9.523], [10.09, 1.9, 10.314], [8.363, 1.465, 12.285], [0.214, 3.396, 10.471], [6.382, 10.398, 5.564], [2.355, 1.893, 7.826], [1.386, 6.933, 10.865], [4.144, 2.43, 9.824], [5.374, 2.007, 10.792], [8.192, 1.866, 5.77], [4.303, 0.121, 12.82], [2.261, 3.598, 5.842], [1.403, 7.115, 9.245], [8.988, 4.465, 5.615], [5.558, 3.529, 17.707], [6.499, 4.837, 11.143], [4.022, 2.572, 23.464], [2.704, 0.28, 13.097], [2.733, 4.325, 23.834], [5.458, 9.655, 19.354], [1.357, 4.323, 22.365], [0.234, 9.574, 22.068], [8.014, 6.067, 21.874], [8.009, 9.568, 21.873], [0.175, 9.692, 18.926], [4.019, 9.572, 23.465], [1.572, 7.782, 20.268], [5.488, 6.072, 22.067], [5.173, 7.822, 23.886], [1.81, 4.444, 20.099], [2.76, 9.572, 21.882], [6.206, 5.958, 19.534], [6.18, 7.535, 15.161], [1.011, 6.655, 16.291], [7.207, 1.274, 15.353], [7.978, 7.82, 23.826], [8.96, 6.962, 14.145], [8.109, 6.104, 18.723], [1.356, 7.824, 22.366], [2.819, 6.515, 17.119], [2.728, 0.822, 23.836], [3.745, 1.245, 17.331], [3.82, 8.373, 19.122], [4.024, 6.072, 23.462], [1.521, 1.002, 20.302], [6.608, 4.323, 22.36], [6.364, 7.932, 20.184], [10.419, 7.824, 23.89], [5.175, 4.322, 23.887], [2.73, 7.825, 23.838], [8.87, 1.134, 18.993], [5.474, 10.495, 17.428], [9.267, 9.572, 23.457], [2.764, 6.076, 21.881], [0.237, 2.574, 22.068], [5.483, 9.574, 22.07], [6.68, 4.193, 20.293], [9.269, 2.573, 23.458], [7.501, 0.792, 17.271], [0.384, 9.997, 16.98], [5.17, 0.823, 23.889], [2.635, 2.668, 19.744], [7.977, 0.824, 23.822], [10.417, 0.823, 23.886], [2.603, 6.37, 19.217], [0.534, 6.185, 18.281], [7.98, 4.325, 23.835], [8.538, 3.477, 14.324], [6.6, 0.824, 22.357], [8.011, 2.581, 21.874], [2.207, 9.66, 19.616], [0.24, 6.075, 22.073], [10.422, 4.321, 23.888], [6.709, 0.539, 20.232], [1.354, 0.823, 22.364], [9.269, 6.071, 23.46], [4.486, 2.883, 18.777], [0.859, 10.28, 14.904], [6.603, 7.824, 22.356], [0.993, 2.212, 14.195], [8.758, 9.661, 19.843], [2.382, 9.998, 17.434], [9.33, 7.889, 20.323], [2.762, 2.57, 21.883], [9.75, 6.043, 19.793], [5.485, 2.574, 22.069], [8.13, 2.778, 19.815], [9.534, 4.037, 19.948], [6.978, 2.672, 17.983], [6.097, 3.194, 14.058], [10.221, 8.238, 16.434], [8.464, 9.457, 13.854], [0.103, 8.557, 13.437], [7.634, 9.364, 18.185], [8.015, 7.235, 16.685], [4.301, 5.598, 19.589], [6.915, 8.083, 13.448], [2.566, 3.806, 15.26], [9.399, 0.712, 16.49], [3.929, 8.464, 15.74], [2.127, 2.301, 17.842], [9.579, 5.025, 13.384], [9.119, 1.307, 14.284], [5.934, 5.084, 17.641], [3.854, 0.484, 19.432], [6.37, 3.208, 11.242], [4.863, 2.937, 16.341], [2.445, 5.791, 11.368]]}, "structure_after_r2SCAN": {"cell_angstrom": [10.5, 10.5, 29.0], "elements": "O O O O O O O O Si O Si O O O Si O Si O O Si O Si O O Si Si Si O O O Si O O O Si O Si O O O Si O O O O O O O O Si Si Si Si O Si O O O O Si O O Si O Si O Si O O O Si Si Hf O O Hf Hf O O O O Hf O O O O O Hf O Hf O O O O Hf O O Hf O Hf O Hf O O O O O O Hf O O O O Hf Hf Hf O Hf O O Hf O O O Hf O Hf O O O Hf Hf O O Hf O Hf O O O Hf O Hf O O Sr O O Ce O Sr O Ce Sr O Sr O Ce Ce O O O O O", "tags": "00101010110110110010100000011110010101010110100010100010111100111010101121212222121221211112112121121212221122221211212211212212212211211112121111111111111111111111", "positions_angstrom": [[5.346, 7.885, 5.429], [6.791, 5.822, 5.83], [2.023, 8.478, 11.387], [0.037, 2.566, 6.645], [4.899, 5.418, 10.893], [3.437, 4.273, 8.064], [7.123, 5.51, 12.378], [1.665, 0.792, 5.677], [3.633, 8.485, 11.23], [4.285, 7.443, 12.32], [1.586, 2.216, 6.439], [7.261, 5.221, 9.722], [-0.021, 7.009, 11.712], [2.336, 8.826, 7.176], [7.186, 10.314, 9.312], [1.727, 3.412, 9.867], [7.77, 0.373, 6.278], [4.191, 5.452, 5.806], [6.182, 0.85, 10.042], [1.474, 7.513, 7.652], [1.664, 7.987, 14.571], [8.383, 5.905, 6.099], [7.542, 0.557, 7.874], [5.347, 9.317, 7.626], [9.937, 8.491, 5.889], [5.214, 8.133, 8.74], [2.143, 9.734, 5.814], [0.342, 5.466, 15.069], [4.286, 9.919, 11.39], [3.977, 8.018, 9.724], [9.327, 0.861, 11.116], [5.153, 6.782, 7.825], [8.458, 3.424, 7.965], [4.946, 9.971, 13.883], [2.932, 2.97, 8.879], [4.914, 1.686, 12.283], [5.375, 6.476, 6.228], [3.95, 4.924, 13.38], [8.534, 5.994, 7.724], [10.342, 10.561, 12.104], [9.028, 3.075, 6.467], [3.075, 1.551, 15.201], [9.891, 4.65, 9.665], [8.937, 9.77, 5.979], [0.094, 3.905, 11.977], [9.098, 7.178, 5.353], [3.725, 9.862, 5.374], [1.899, 6.135, 6.872], [8.565, 10.275, 10.163], [8.52, 4.809, 8.835], [3.85, 5.822, 12.08], [2.922, 4.879, 6.633], [5.168, 9.394, 5.997], [10.449, 7.977, 7.344], [1.832, 1.221, 14.209], [0.84, 8.941, 5.11], [6.563, 8.753, 9.535], [10.078, 1.977, 10.194], [8.288, 1.612, 12.107], [0.218, 3.456, 10.445], [6.382, 10.398, 5.564], [2.355, 1.893, 7.826], [1.338, 7.055, 10.852], [4.142, 2.399, 9.78], [5.387, 2.045, 10.739], [8.192, 1.866, 5.77], [4.187, 0.301, 12.757], [2.261, 3.598, 5.842], [1.389, 7.15, 9.237], [8.988, 4.465, 5.615], [5.446, 3.966, 17.525], [6.428, 4.919, 11.058], [3.905, 3.037, 23.26], [2.599, 0.579, 12.926], [2.616, 4.79, 23.63], [5.353, 10.112, 19.2], [1.24, 4.789, 22.16], [0.117, 10.039, 21.863], [7.897, 6.532, 21.669], [7.892, 10.034, 21.668], [0.079, 10.109, 18.734], [3.902, 10.037, 23.26], [1.486, 8.241, 20.074], [5.37, 6.538, 21.862], [5.056, 8.287, 23.681], [1.675, 4.859, 19.918], [2.644, 10.037, 21.677], [6.025, 6.407, 19.353], [6.085, 7.841, 15.082], [0.885, 6.948, 16.191], [7.119, 1.584, 15.185], [7.862, 8.286, 23.621], [8.786, 7.273, 13.932], [7.937, 6.55, 18.566], [1.239, 8.29, 22.161], [2.675, 6.772, 17.012], [2.611, 1.287, 23.631], [3.67, 1.654, 17.145], [3.74, 8.824, 18.857], [3.907, 6.537, 23.258], [1.41, 1.448, 20.085], [6.491, 4.789, 22.155], [6.23, 8.383, 19.999], [10.302, 8.29, 23.685], [5.058, 4.788, 23.682], [2.614, 8.29, 23.633], [8.772, 1.59, 18.808], [5.389, 10.927, 17.271], [9.15, 10.037, 23.252], [2.647, 6.541, 21.676], [0.12, 3.039, 21.864], [5.366, 10.039, 21.865], [6.55, 4.657, 20.093], [9.152, 3.038, 23.253], [7.41, 1.214, 17.108], [0.282, 10.352, 16.79], [5.053, 1.288, 23.684], [2.544, 3.089, 19.539], [7.86, 1.29, 23.617], [10.3, 1.288, 23.681], [2.431, 6.715, 19.121], [0.344, 6.613, 18.154], [7.863, 4.79, 23.63], [8.467, 3.731, 14.18], [6.483, 1.289, 22.152], [7.894, 3.046, 21.669], [2.106, 10.095, 19.416], [0.123, 6.54, 21.868], [10.305, 4.787, 23.683], [6.596, 1.028, 20.026], [1.237, 1.289, 22.159], [9.152, 6.536, 23.255], [4.415, 3.3, 18.612], [0.799, 10.573, 14.747], [6.486, 8.289, 22.151], [0.894, 2.5, 14.097], [8.686, 10.12, 19.668], [2.27, 10.443, 17.252], [9.218, 8.35, 20.165], [2.645, 3.035, 21.678], [9.542, 6.482, 19.665], [5.368, 3.039, 21.864], [7.991, 3.225, 19.617], [9.393, 4.475, 19.799], [6.886, 3.132, 17.756], [5.995, 3.444, 13.956], [10.146, 8.583, 16.199], [8.365, 9.762, 13.813], [0.025, 8.775, 13.403], [7.564, 9.793, 18.017], [7.942, 7.652, 16.551], [4.143, 5.962, 19.417], [6.799, 8.446, 13.378], [2.419, 4.118, 15.175], [9.32, 1.078, 16.329], [3.876, 8.722, 15.847], [2.077, 2.781, 17.609], [9.441, 5.272, 13.19], [9.064, 1.608, 14.122], [5.782, 5.531, 17.452], [3.741, 0.94, 19.249], [6.329, 3.297, 11.114], [4.756, 3.335, 16.173], [2.379, 5.913, 11.377]]}, "run_times": ["melt and quench of 2 cells with the learned potential PET-MAD, 64 runs (164 atoms): 2,319 to 6,924 s each on 4 vCPUs (AMD EPYC, Intel Xeon).", "r²SCAN relaxation, 128 runs (164 atoms): 512 to 8,379 s each on 16 vCPUs (AMD EPYC, Intel Xeon).", "HSE06 single point, 4 runs (164 atoms): 915 to 1,430 s each on 16 vCPUs (Intel Xeon)."]}